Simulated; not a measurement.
{"formula": "YPd", "space_group": "Pm-3m", "property": "plasma frequency and Fermi velocity", "method": {"name": "r²SCAN", "program": "The DFT code and BoltzTraP2 26.3.1", "known_error": "In our tests on 28 metals, its plasma frequencies missed the measured ones by 13% in the median and were mostly too high, most of all in the magnets Fe and FeSn, at 1.7 and 2.6 times the measured."}, "notes": ["BoltzTraP2 interpolated the bands from 168 irreducible k-points. The sums over the Fermi surface are at 300 K, without spin–orbit coupling. The plasma frequency is Drude's, unscreened. All electrons are taken to have one mean free path λ, which isn't calculated. Correlations that make electrons heavier are left out."], "structure": {"cell": {"a": 3.498}, "sites": [["Y", "1a", 0, 0, 0], ["Pd", "1b", 0.5, 0.5, 0.5]], "relaxed_in": "r²SCAN", "starting_structure": "a calculated one from the Alexandria database"}, "values": {"plasma_frequency_eV": 6.54, "rms_fermi_velocity_1e5_m_per_s": 7.83, "resistivity_times_mean_free_path_1e-16_ohm_m2": 9.06}, "ground_state": {"method": "r²SCAN", "program": "dft", "energy_above_hull_meV_per_atom": 34, "magnetic_order": "none"}, "notes_on_the_results": {"notes": ["On their own k-mesh, these sums have 0.57 states per eV and atom at the Fermi level.", "The remaining notes are on the crystal's structure and ground state.", "The crystal lies 34 meV per atom above another structure of this formula, one from the Materials Project in space group Cmcm."]}, "run_times": {"this_property": ["r²SCAN single point with band energies, 3 runs (2 atoms, 11×11×11 k-mesh): from 6 s (bands at 84 k-points) to 7 s (bands at 320 k-points) on 4 vCPUs (Intel Xeon), summing to 19 s.", "BoltzTraP2, band interpolation and Boltzmann transport, 2 runs (2 atoms, 2 bands): 7 s (84 irreducible k-points) and 8 s (168 irreducible k-points) on 4 vCPUs (AMD EPYC).", "Together these used 2.3 vCPU-minutes."]}}